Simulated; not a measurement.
{"formula": "Cu2NiSn", "space_group": "Fm-3m", "property": "relaxed structure and ground state", "method": {"name": "optB88-vdW", "program": "VASP 6.6.1", "in_general": "The crystal is relaxed with density functional theory in VASP, a plane-wave PAW code, using optB88-vdW, a nonlocal van der Waals functional, with spin. DFT starts from a learned potential's guess (PET-MAD or PET-OMat) where that lies near the starting structure, and from the starting structure too where the guess goes far. A few collinear magnetic orders are tried wherever a moment survives, and the relaxation keeps the starting symmetry unless such an order lowers it. All this is at 0 K, for perfectly ordered crystals, without zero-point energy, spin–orbit coupling or a Hubbard U. VASP gives the energies, forces and stresses, and our own optimiser moves the atoms and the cell, with the stress corrected for the finite cutoff."}, "values": {"volume_Å3_per_atom": 14.02, "density_g_per_cm3": 9.01, "formation_energy_eV_per_atom": 0.067, "band_gap_eV": 0.0, "magnetic_order": "none"}, "structure": {"cell": {"a": 6.077}, "sites": [["Cu", "8c", 0.25, 0.25, 0.25], ["Ni", "4a", 0, 0, 0], ["Sn", "4b", 0.5, 0.5, 0.5]], "relaxed_in": "optB88-vdW", "starting_structure": "a calculated one from the Materials Project", "before_relaxation": {"space_group": "Fm-3m", "cell": {"a": 6.051}, "sites": [["Cu", "8c", 0.25, 0.25, 0.25], ["Ni", "4a", 0, 0, 0], ["Sn", "4b", 0.5, 0.5, 0.5]]}}, "notes_on_the_results": {"notes": ["Relaxed Cu₂NiSn: space group Fm-3m, 4 atoms in the primitive cell, 14.02 Å³ per atom, 9.01 g/cm³", "Neighbours: Cu has 4 Ni at 2.63 Å, 4 Sn at 2.63 Å and 6 Cu at 3.04 Å. Ni has 8 Cu at 2.63 Å and 6 Sn at 3.04 Å. Sn has 8 Cu at 2.63 Å and 6 Ni at 3.04 Å.", "Formation energy: 0.067 eV per atom, from fcc Cu (space group Fm-3m), ferromagnetic fcc Ni (space group Fm-3m) and grey Sn (space group Fd-3m).", "Magnetism: no moments. No lower state came from starting with parallel or opposed spins.", "Band gap (optB88-vdW): none, so it is a metal. The density of states at the Fermi level, averaged over about 0.1 eV, is 0.44 per eV per atom."]}, "run_times": {"this_calculation": ["The learned potential PET-OMat, first guess at the structure, which DFT may not use (4 atoms): 7 s on 4 vCPUs (Intel Xeon).", "VASP, optB88-vdW single point, 8 runs (light settings): from 14 s (4 atoms, 432 k-points) to 1.9 min (8 atoms, 256 k-points, spin-polarised) on 16 vCPUs, summing to 5.7 min.", "The learned potential PET-OMat, finite-difference Hessian to precondition DFT's relaxation, 2 runs (4 atoms): 8 s each on 4 vCPUs (Intel Xeon).", "VASP, optB88-vdW relaxation, 2 runs (4 atoms): 47 s (7×7×7 k-mesh, 3 steps) and 2.3 min (2,000 k-points, 4 steps) on 16 vCPUs (Intel Xeon).", "VASP, optB88-vdW single point with band energies (4 atoms, 9×9×9 k-mesh, bands at 72 k-points): 48 s on 16 vCPUs (Intel Xeon).", "Together these used 2.6 vCPU-hours."]}}